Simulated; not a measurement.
{"formula": "ThOTe", "space_group": "P4/nmm", "property": "an insulator's band gap by Slater's half-occupation idea, a semilocal stand-in for GW", "method": {"name": "the DFT-1/2 method, starting from the crystal as relaxed in r²SCAN", "program": "VASP 6.6.1; Quantum ESPRESSO 7.5 for the free atoms' tabulated potentials", "run_in": "PBEsol-1/2", "in_general": "Ferreira, Marques and Teles's method (2008) adds to PBEsol the change in an atom's potential on losing half an electron, cut off to give the widest gap. It is self-consistent, without spin–orbit coupling. Against Tran and Blaha's measured gaps (2017), ours average 0.3 eV too wide for 32 semiconductors (at worst 1.0), and too narrow for five wide-gap oxides (0.5), seven wide-gap halides (1.0), and copper(I) oxide and halides (0.9). Quantum ESPRESSO's atomic code gives that change in the potential, and VASP the levels. Our own scripts trim the change, add it to the PAW data, choose the shells and radii, and find the band edges.", "caveats": ["Its base functional and its rule for d shells were kept here partly because the alternatives overshot measured gaps further, and this crystal may have been among those compared."]}, "caution": "Some of these results are doubtful; see the notes after them.", "structure": {"origin_choice": 2, "cell": {"a": 4.041, "c": 8.969}, "sites": [["Th", "2c", 0.25, 0.25, 0.1466], ["O", "2a", 0.75, 0.25, 0], ["Te", "2c", 0.25, 0.25, 0.6724]], "relaxed_in": "r²SCAN", "starting_structure": "a measured one from the Crystallography Open Database"}, "values": {"band_gap_in_PBEsol-1/2_in_eV": 1.62, "excess_of_the_least_direct_gap_over_the_band_gap_in_PBEsol-1/2_in_eV": 0}, "notes_on_the_results": {"notes": ["Band gap in PBEsol-1/2, by VASP, on the structure that r²SCAN gave: 1.62 eV, direct, at Γ.", "In plain PBEsol, the valence top's projection on the atoms' orbitals is 71% Te p. Half an electron was taken from Te 5p.", "The radius was scanned on a coarser k-mesh, where plain PBEsol gives a gap of 0.66 eV. With Te 5p's potential cut off at 1.81, 2.12 and 2.47 Å, the gap is 1.46, 1.62 and 1.47 eV, so 2.13 Å was taken, at the peak of a curve through those.", "With the correction, O 2p holds 12% of the top on that mesh, short of the quarter from which a shell is corrected. Correcting it too would give 1.76 eV there, in place of 1.62. That threshold is only a convention, and a like crystal may fall on its other side.", "With the correction, the projection is 75% Te p and 12% O p at the valence top, and 49% Th f and 43% Th d at the conduction bottom.", "Band gap in r²SCAN itself, by our DFT code in the ground state: 1.10 eV, direct, at Γ."]}, "run_times": {"this_calculation": ["VASP, PBEsol-1/2 ground state and band-edge search, with the coarser runs that choose the correction (6 atoms, 64 k-points): 91 s on 16 vCPUs (AMD EPYC)."]}}